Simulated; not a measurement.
{"formula": "LaOs2", "space_group": "P6_3/mmc", "property": "relaxed structure and ground state", "method": {"name": "r²SCAN", "program": "ABINIT 10.8.3", "in_general": "The crystal is relaxed with density functional theory in ABINIT, a plane-wave PAW code, using r²SCAN, a meta-GGA functional, with spin. DFT starts from a learned potential's guess (PET-MAD or PET-OMat) where that lies near the starting structure, and from the starting structure too where the guess goes far. A few collinear magnetic orders are tried wherever a moment survives, and the relaxation keeps the starting symmetry unless such an order lowers it. All this is at 0 K, for perfectly ordered crystals, without zero-point energy, spin–orbit coupling, a Hubbard U or long-range dispersion forces. ABINIT's PAW files are the JTH set, which was made with PBE."}, "values": {"volume_Å3_per_atom": 19.22, "density_g_per_cm3": 14.96, "formation_energy_eV_per_atom": -0.068, "band_gap_eV": 0.0, "magnetic_order": "none"}, "structure": {"cell": {"a": 5.344, "c": 9.326}, "sites": [["La", "4f", "1/3", "2/3", 0.0651], ["Os", "2a", 0, 0, 0], ["Os", "6h", 0.8307, 0.6614, 0.25]], "relaxed_in": "r²SCAN", "starting_structure": "a calculated one from the Materials Project", "before_relaxation": {"space_group": "P6_3/mmc", "cell": {"a": 5.346, "c": 9.327}, "sites": [["La", "4f", "1/3", "2/3", 0.0651], ["Os", "2a", 0, 0, 0], ["Os", "6h", 0.8308, 0.6616, 0.25]]}}, "notes_on_the_results": {"notes": ["Relaxed LaOs₂: space group P6_3/mmc, 12 atoms in the primitive cell, 19.22 Å³ per atom, 14.96 g/cm³", "Neighbours: La has 12 Os (3 at 3.14, 6 at 3.18 and 3 at 3.31 Å) and 4 La (3 at 3.32 and 1 at 3.45 Å). Os1 has 6 Os at 2.81 Å and 6 La at 3.14 Å [icosahedron]. Os2 has 6 Os (2 at 2.63, 2 at 2.71 and 2 at 2.81 Å) and 6 La (4 at 3.18 and 2 at 3.31 Å) [icosahedron].", "Formation energy: −0.068 eV per atom, from double hcp La (space group P6_3/mmc) and hcp Os (space group P6_3/mmc).", "Magnetism: no moments. No lower state came from starting with parallel or opposed spins.", "Band gap (r²SCAN): none, so it is a metal. The density of states at the Fermi level, averaged over about 0.1 eV, is 1.02 per eV per atom."]}, "run_times": {"this_calculation": ["ABINIT, r²SCAN single point, 10 runs (12 atoms): from 2.5 min (144 k-points, light settings) to 19 min (144 k-points, spin-polarised, light settings) on 16 vCPUs, summing to 79 min.", "The learned potential PET-OMat, finite-difference Hessian to precondition DFT's relaxation (12 atoms): 10 s on 4 vCPUs (AMD EPYC).", "ABINIT, r²SCAN relaxation (12 atoms, 144 k-points, 6 steps): 19 min on 16 vCPUs (AMD EPYC).", "ABINIT, r²SCAN single point with band energies (12 atoms, 320 k-points, bands at 64 k-points): 8.0 min on 16 vCPUs (AMD EPYC).", "Together these used 28 vCPU-hours."]}}